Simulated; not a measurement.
{"formula": "Sr5Ga2Ge", "space_group": "I4/mcm", "property": "a calculation that gave no result", "of": {"calculation": "magnetocrystalline anisotropy", "settings": {"functional": "r2SCAN", "self-consistent": false}}, "method": {"name": "magnetocrystalline anisotropy, for the crystal as relaxed in r²SCAN", "program": "dft"}, "caution": "The crystal's structure or ground state is in some doubt; see the notes after the results.", "structure": {"cell": {"a": 8.262, "c": 15.976}, "sites": [["Sr", "4c", 0, 0, 0], ["Sr", "16l", 0.1803, 0.6803, 0.145], ["Ga", "8h", 0.395, 0.895, 0], ["Ge", "4a", 0, 0, 0.25]], "relaxed_in": "r²SCAN", "starting_structure": "a calculated one from the Alexandria database"}, "ground_state": {"method": "r²SCAN", "program": "dft", "energy_above_hull_meV_per_atom": 39, "magnetic_order": "ferromagnetic", "kind_of_order_is_decided_in_this_method": false}, "notes_on_the_results": {"notes": ["The anisotropy is not settled, since the spins' response to spin–orbit coupling could not be solved.", "The remaining notes are on the crystal's structure and ground state.", "The magnetic order is undecided, since the lowest states are too close to rank with confidence. DFT often gives a metal weak moments that the real one lacks, so this one's may not be real."]}, "run_times": {"this_calculation": ["r²SCAN single point with force-theorem magnetic anisotropy, stopped by an error (16 atoms, 75 k-points, spin-polarised): 60 s on 16 vCPUs (AMD EPYC)."]}}